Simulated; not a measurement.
{"material": "amorphous SiO₂/largely crystalline HfO₂ with an oxide layer of 50% Ca and 50% Na", "family": "dipole layers between amorphous silica and largely crystalline hafnia", "design": {"dopant": "Na", "codopant": "Ca", "share": 50}, "added_cations_1e14_per_cm2": {"Ca": 3.63, "Na": 3.63}, "method": "Learned potentials made this structure. NEP89 quenched the two films, and PET-MAD relaxed them, and then, with every mass set to 25 u, melted the middle of the stack at 5000 K, held it at 3200 K for 4.5 ps, cooled it to 1400 K in 9 ps and then to 100 K, and relaxed it. r²SCAN at 500 eV (PAW, Γ point, dipole correction) then relaxed it for up to 12 steps, towards 0.12 eV/Å. Atoms tagged 0 stayed where the potentials put them, and those tagged 2 moved as one body. The undoped stacks' and crystalline oxides' values were calculated beforehand in the DFT code, with the same PAW files. A threshold shift is the vacuum step of a blank, which is the same stack with a layer of HfO₂, less this stack's.", "check_against_measurements": "This method missed its check: for six elements, differences between mean shifts were 0.32 V off, where 0.25 was allowed and predicting no change gives 0.44. That supports a large change's direction, and not its size. The other quantities are unchecked. No measured shift was compared for Ca. No measured shift was compared for Na.", "limits": "There is no silicon channel, gate metal or fixed charge, and the layer was put at the interface by hand. The potentials have no explicit long-range electrostatics. PET-MAD's energies favour large dipoles more than r²SCAN's do, so it probably exaggerates differences between layers. The slab's free faces can set its gap. The melt's height is fixed by an assumed volume for each oxide, which the added thickness mostly repeats.", "note": "This is one small glass. Its step scatters from glass to glass by 0.6 to 1.2 V, depending on the layer, so only the mean of many is a prediction. A state's shares are as the DFT code divides it among the atoms, and another division would give other shares.", "zero_of_the_shifts": "The blank only adds HfO₂ to HfO₂, which should shift nothing, yet its vacuum step lies 0.26 ± 0.05 V from that of the stack with no layer, for an unknown cause. So the zero of these shifts is unsure by about that much, and those from the blank were mostly more negative than the measured ones.", "threshold_shift_of_all_cells_V": {"mean": -1.185, "standard_error": 0.087, "cells": 128, "mean_from_the_stack_with_no_layer": -0.92}, "r2SCAN": {"vacuum_step_hafnia_less_silica_eV": -0.667, "slab_gap_eV": 3.96, "highest_filled_state_shares": {"Si": 0.0, "O": 0.95, "Hf": 0.04, "Ca": 0.01, "Na": 0.0}, "lowest_empty_state_shares": {"Si": 0.0, "O": 0.4, "Hf": 0.6, "Ca": 0.0, "Na": 0.0}, "threshold_shift_V": -1.128, "largest_force_left_eV_per_angstrom": 0.095, "dopants": {"Ca": {"effective_coordination_number": 4.41, "oxygen_bond_angstrom": 2.302, "share_of_its_oxygens_on_Si": 0.71, "share_of_its_oxygens_on_Hf": 0.35}, "Na": {"effective_coordination_number": 3.92, "oxygen_bond_angstrom": 2.341, "share_of_its_oxygens_on_Si": 0.5, "share_of_its_oxygens_on_Hf": 0.62}}, "Si_O_Si_bridges": 43, "oxygens_on_one_Si": 10, "O_O_bonds": 0}, "structure_from_the_learned_potentials": {"cell_angstrom": [10.5, 10.5, 28.0], "elements": "Si O O Si O O Si O O O O O O O O O O O Si Si O Si O O O O Si Si O O Si O O Si Si O Si O Si Si O O O O Si Si O O O O O O O Si Si O O O Si Si Si O O Si O O O Si O O O Si O O O O Hf O O O O Hf O O O O Hf O O O O O O Hf O Hf O O Hf O O O O Hf Hf Hf Hf Hf O Hf Hf Hf Hf O Hf Hf Hf O Hf O O O O Hf O Hf O O O O O O O O O O Hf O O Hf O Hf O O O O O Ca O Na Na Ca Ca Ca O Na O Na", "tags": "00100110100011011001000010011011101100100111100001101101110010010111010111121121111211222212122221221222112121112122112211122111221212221122211211111111111111", "positions_angstrom": [[9.808, 4.388, 5.936], [6.827, 3.411, 7.729], [9.778, 6.471, 14.458], [0.954, 9.727, 6.383], [6.502, 7.398, 5.387], [4.962, 6.848, 9.831], [3.024, 4.51, 9.109], [2.878, 5.903, 8.292], [8.619, 7.633, 9.734], [0.759, 0.532, 5.397], [5.803, 4.938, 5.939], [9.678, 7.114, 7.391], [5.376, 5.914, 12.396], [3.489, 1.709, 11.417], [9.866, 4.404, 7.55], [3.055, 8.349, 9.104], [0.906, 1.273, 10.721], [4.779, 7.23, 7.224], [6.358, 0.833, 6.371], [9.808, 0.951, 11.042], [8.28, 4.0, 5.541], [10.03, 7.358, 5.828], [0.396, 3.266, 5.443], [7.738, 0.859, 7.27], [6.166, 4.619, 10.117], [0.888, 8.255, 5.702], [6.811, 3.658, 6.133], [10.163, 7.291, 10.313], [2.611, 9.844, 11.135], [4.859, 0.7, 7.087], [0.066, 4.527, 9.01], [2.492, 7.31, 11.631], [5.338, 2.848, 12.556], [3.263, 0.778, 7.521], [5.831, 3.407, 9.058], [3.574, 4.819, 10.66], [3.914, 7.117, 8.567], [10.159, 9.804, 7.405], [5.237, 1.667, 11.491], [6.037, 6.415, 6.582], [4.265, 3.652, 8.548], [8.68, 4.88, 12.538], [5.817, 2.062, 9.96], [1.563, 3.835, 9.074], [5.065, 5.577, 10.847], [0.844, 1.93, 6.248], [7.196, 6.24, 7.741], [6.655, 10.052, 5.39], [10.175, 5.834, 5.261], [0.766, 4.185, 12.393], [0.278, 6.062, 9.491], [2.39, 1.992, 6.811], [0.642, 8.53, 10.072], [2.443, 0.826, 10.554], [7.415, 8.677, 5.784], [9.428, 10.205, 11.939], [9.625, 3.941, 10.165], [3.058, 0.929, 9.084], [9.21, 0.554, 7.917], [8.287, 7.394, 8.159], [9.816, 3.846, 11.808], [6.299, 2.237, 5.526], [8.869, 8.301, 5.14], [2.218, 8.394, 10.523], [10.222, 1.77, 7.448], [9.987, 7.016, 11.889], [5.753, 0.176, 11.802], [4.859, 6.106, 14.021], [7.6, 8.695, 7.426], [9.082, 0.667, 9.547], [2.43, 9.941, 7.051], [8.987, 6.442, 13.081], [6.314, 7.205, 18.932], [6.725, 9.933, 15.734], [7.785, 7.474, 16.987], [6.28, 8.972, 22.849], [4.625, 8.377, 18.858], [2.732, 10.066, 19.299], [2.782, 8.974, 22.851], [9.972, 2.469, 18.221], [2.88, 4.83, 19.291], [6.282, 5.829, 17.257], [6.252, 9.826, 19.064], [4.527, 6.569, 20.846], [2.677, 7.544, 18.79], [4.29, 9.74, 17.19], [4.525, 2.571, 22.423], [9.778, 6.533, 22.808], [1.029, 9.294, 21.038], [2.778, 3.72, 22.86], [7.906, 4.677, 17.152], [6.276, 1.278, 22.794], [3.502, 5.204, 14.088], [2.779, 10.409, 21.317], [1.021, 1.323, 20.838], [6.281, 10.409, 21.321], [4.524, 1.318, 20.837], [9.768, 4.784, 19.316], [9.78, 10.413, 21.324], [9.78, 8.976, 22.855], [2.554, 2.386, 18.784], [4.53, 9.292, 21.032], [8.029, 1.322, 20.841], [4.53, 7.825, 22.427], [2.828, 0.792, 17.56], [8.331, 8.052, 18.968], [1.026, 2.571, 22.428], [2.836, 5.969, 17.522], [6.273, 3.72, 22.85], [0.981, 8.813, 18.781], [8.242, 3.439, 18.648], [0.892, 3.625, 18.791], [8.031, 7.825, 22.428], [7.35, 1.864, 17.856], [6.277, 5.16, 21.326], [2.777, 5.16, 21.333], [6.193, 0.423, 17.364], [2.119, 6.993, 15.937], [1.029, 7.827, 22.432], [9.777, 1.28, 22.798], [4.427, 4.615, 17.248], [6.026, 5.674, 15.098], [2.362, 9.293, 14.252], [9.779, 5.163, 21.334], [8.032, 6.571, 20.845], [7.928, 8.433, 15.214], [7.778, 7.56, 13.224], [6.228, 4.418, 19.15], [8.029, 4.045, 21.04], [8.033, 9.294, 21.035], [10.083, 7.365, 18.452], [2.779, 6.532, 22.804], [9.648, 9.701, 19.233], [2.775, 1.278, 22.788], [1.028, 4.046, 21.046], [6.282, 6.529, 22.798], [3.326, 8.524, 15.708], [1.556, 9.623, 17.047], [4.524, 4.042, 21.035], [8.027, 2.574, 22.427], [9.776, 3.722, 22.86], [4.4, 3.404, 18.87], [4.69, 1.797, 17.58], [1.025, 6.574, 20.85], [1.345, 4.653, 17.157], [9.332, 2.275, 11.943], [2.172, 1.546, 15.908], [7.518, 9.293, 11.564], [4.554, 7.685, 14.281], [6.902, 3.892, 13.666], [9.89, 5.902, 16.652], [0.736, 0.072, 14.998], [1.517, 6.722, 13.601], [2.986, 3.644, 12.53], [9.481, 9.377, 15.337], [2.982, 3.56, 15.7], [4.57, 7.191, 17.123], [4.081, 9.292, 12.709]]}, "structure_after_r2SCAN": {"cell_angstrom": [10.5, 10.5, 28.0], "elements": "Si O O Si O O Si O O O O O O O O O O O Si Si O Si O O O O Si Si O O Si O O Si Si O Si O Si Si O O O O Si Si O O O O O O O Si Si O O O Si Si Si O O Si O O O Si O O O Si O O O O Hf O O O O Hf O O O O Hf O O O O O O Hf O Hf O O Hf O O O O Hf Hf Hf Hf Hf O Hf Hf Hf Hf O Hf Hf Hf O Hf O O O O Hf O Hf O O O O O O O O O O Hf O O Hf O Hf O O O O O Ca O Na Na Ca Ca Ca O Na O Na", "tags": "00100110100011011001000010011011101100100111100001101101110010010111010111121121111211222212122221221222112121112122112211122111221212221122211211111111111111", "positions_angstrom": [[9.808, 4.388, 5.936], [6.827, 3.411, 7.729], [9.349, 6.293, 14.326], [0.954, 9.727, 6.383], [6.502, 7.398, 5.387], [4.948, 6.817, 9.814], [3.012, 4.498, 9.075], [2.878, 5.903, 8.292], [8.607, 7.62, 9.729], [0.759, 0.532, 5.397], [5.803, 4.938, 5.939], [9.678, 7.114, 7.391], [5.325, 5.798, 12.32], [3.507, 1.591, 11.419], [9.866, 4.404, 7.55], [3.045, 8.356, 9.063], [0.942, 1.211, 10.729], [4.779, 7.23, 7.224], [6.358, 0.833, 6.371], [9.852, 0.861, 11.039], [8.28, 4.0, 5.541], [10.03, 7.358, 5.828], [0.396, 3.266, 5.443], [7.738, 0.859, 7.27], [6.169, 4.588, 10.076], [0.888, 8.255, 5.702], [6.811, 3.658, 6.133], [10.148, 7.248, 10.285], [2.604, 9.732, 11.144], [4.859, 0.7, 7.087], [0.067, 4.474, 8.991], [2.389, 7.107, 11.437], [5.353, 2.759, 12.542], [3.263, 0.778, 7.521], [5.826, 3.374, 9.045], [3.554, 4.76, 10.62], [3.914, 7.117, 8.567], [10.159, 9.804, 7.405], [5.248, 1.597, 11.468], [6.037, 6.415, 6.582], [4.265, 3.652, 8.548], [8.531, 4.736, 12.315], [5.8, 2.019, 9.93], [1.565, 3.802, 9.032], [5.044, 5.516, 10.79], [0.844, 1.93, 6.248], [7.196, 6.24, 7.741], [6.655, 10.052, 5.39], [10.175, 5.834, 5.261], [0.656, 4.158, 12.326], [0.237, 6.0, 9.483], [2.39, 1.992, 6.811], [0.604, 8.5, 10.022], [2.467, 0.714, 10.554], [7.415, 8.677, 5.784], [9.525, 10.12, 11.968], [9.618, 3.794, 10.074], [3.066, 0.881, 9.086], [9.21, 0.554, 7.917], [8.287, 7.394, 8.159], [9.737, 3.742, 11.711], [6.299, 2.237, 5.526], [8.869, 8.301, 5.14], [2.18, 8.315, 10.467], [10.222, 1.77, 7.448], [9.935, 6.896, 11.841], [5.749, 0.1, 11.74], [4.746, 5.867, 13.886], [7.6, 8.695, 7.426], [9.099, 0.592, 9.556], [2.43, 9.941, 7.051], [8.761, 6.288, 12.851], [6.089, 6.68, 18.642], [6.491, 9.453, 15.344], [7.583, 7.006, 16.736], [6.085, 8.358, 22.466], [4.388, 7.846, 18.507], [2.559, 9.481, 18.92], [2.586, 8.361, 22.468], [9.778, 1.93, 17.753], [2.686, 4.27, 18.899], [6.097, 5.353, 16.985], [6.06, 9.284, 18.699], [4.331, 5.956, 20.463], [2.441, 6.982, 18.412], [4.091, 9.219, 16.845], [4.329, 1.958, 22.04], [9.583, 5.92, 22.424], [0.833, 8.68, 20.654], [2.583, 3.106, 22.477], [7.694, 4.139, 16.744], [6.08, 0.665, 22.41], [3.43, 4.914, 13.964], [2.583, 9.795, 20.934], [0.825, 0.71, 20.454], [6.085, 9.796, 20.937], [4.329, 0.705, 20.454], [9.584, 4.201, 18.916], [9.584, 9.8, 20.94], [9.585, 8.363, 22.472], [2.368, 1.829, 18.43], [4.334, 8.678, 20.648], [7.833, 0.709, 20.458], [4.335, 7.212, 22.044], [2.641, 0.262, 17.199], [8.122, 7.528, 18.666], [0.83, 1.958, 22.044], [2.644, 5.394, 17.139], [6.078, 3.106, 22.467], [0.765, 8.261, 18.419], [8.053, 2.889, 18.228], [0.699, 3.048, 18.385], [7.836, 7.212, 22.045], [7.144, 1.322, 17.47], [6.081, 4.546, 20.943], [2.582, 4.547, 20.95], [5.984, -0.123, 16.996], [1.789, 6.47, 15.664], [0.834, 7.214, 22.049], [9.581, 0.667, 22.415], [4.279, 4.072, 16.883], [5.963, 5.416, 14.876], [1.987, 8.684, 13.94], [9.583, 4.55, 20.951], [7.836, 5.958, 20.462], [7.794, 7.982, 14.979], [7.586, 7.424, 12.872], [6.052, 3.873, 18.79], [7.834, 3.432, 20.657], [7.837, 8.681, 20.652], [9.875, 6.816, 18.155], [2.583, 5.919, 22.42], [9.458, 9.172, 18.866], [2.579, 0.664, 22.405], [0.832, 3.433, 20.662], [6.086, 5.916, 22.415], [2.92, 8.061, 15.486], [1.348, 9.119, 16.69], [4.328, 3.429, 20.652], [7.831, 1.96, 22.044], [9.58, 3.109, 22.476], [4.222, 2.862, 18.494], [4.495, 1.272, 17.209], [0.829, 5.961, 20.466], [1.204, 4.023, 16.739], [9.317, 2.171, 11.903], [2.102, 0.949, 15.475], [7.527, 9.302, 11.51], [4.359, 7.41, 14.161], [6.969, 3.609, 13.781], [9.721, 5.367, 16.364], [0.46, -0.333, 14.557], [1.303, 6.436, 13.348], [2.875, 3.523, 12.381], [9.242, 9.066, 15.19], [3.039, 2.925, 15.359], [4.335, 6.644, 16.812], [4.086, 9.155, 12.742]]}, "run_times": ["melt and quench of 2 cells with the learned potential PET-MAD, 64 runs (158 atoms): 2,185 to 5,118 s each on 4 vCPUs (AMD EPYC, Intel Xeon).", "r²SCAN relaxation, 128 runs (158 atoms): 114 to 1,376 s each on 16 vCPUs (AMD EPYC, Intel Xeon).", "HSE06 single point, 4 runs (158 atoms): 381 to 628 s each on 16 vCPUs (AMD EPYC)."]}